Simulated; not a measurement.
{"formula": "C2H6N2O", "space_group": "P2_1/c", "property": "orbital make-up of the electronic states", "method": {"name": "r²SCAN+rVV10, with Löwdin's projections of the states", "program": "our DFT code", "known_error": "In our tests on 61 crystals, our DFT code and VASP agreed within 0.05 eV on a centre and 1 point on a share nine times in ten, but another choice of orbitals often changes a share by 10 to 60% of itself, and typically moves a centre by 0.1 eV, or by 0.3 for an early metal's d and 0.7 for a metal's p."}, "notes": ["Our DFT code projects the states on free atoms' orbitals, made orthogonal by Löwdin's method, and our own script averages over energy, so counts and shares are approximate.", "A shell's centre is the mean energy of the middle 80% of its filled states, over all its element's atoms, and its marks are the means around their 10% and 90% points. Its count includes its share of the bonds, so a formally empty shell has one too.", "What a shell has below the lowest energy that is counted, as in the 2s bands of N, O and F, is left out, so its count can be short.", "Energies are from the valence-band top, and states are counted down to −12 eV. A shell may have gaps between its marks, so its centre is a mean and needn't be a level. Weight in a distant band can pull a mark far out, and the centre too.", "The shares of the highest filled and the lowest empty state are means over any states that are degenerate with them. Those within 0.3 eV can differ, since a flatter band nearby can outweigh that state.", "The remaining notes are on the crystal's structure and ground state.", "In a crystal of molecules, the gap in r²SCAN+rVV10 was typically 35 to 45% narrower than by G₀W₀ in our tests."], "caution": "Some of these results are doubtful; see the notes after them.", "values": {"filled_shells": {"C 2p": {"electrons_per_atom": 2.4, "centre_eV": -5.22, "lower_mark_eV": -8.2, "upper_mark_eV": -3.6}, "H 1s": {"electrons_per_atom": 0.6, "centre_eV": -5.8, "lower_mark_eV": -9.1, "upper_mark_eV": -2.7}, "O 2p": {"electrons_per_atom": 4.8, "centre_eV": -2.65, "lower_mark_eV": -6.7, "upper_mark_eV": -0.8}, "N 2p": {"electrons_per_atom": 3.9, "centre_eV": -4.68, "lower_mark_eV": -8.9, "upper_mark_eV": -0.3}}, "shares_within_0.3_eV_of_the_valence_band_top_percent": {"N 2p": 78, "H 1s": 9, "O 2p": 7, "C 2p": 4, "the rest": 2}, "shares_within_0.3_eV_of_the_conduction_band_bottom_percent": {"H 1s": 40, "C 2p": 14, "N 2p": 5, "O 2p": 3, "the rest": 38}, "shares_of_the_highest_filled_state_percent": {"N 2p": 76, "H 1s": 9, "O 2p": 8, "C 2p": 5, "the rest": 2}, "shares_of_the_lowest_empty_state_percent": {"H 1s": 48, "C 2p": 7, "N 2p": 3, "the rest": 43}}, "structure": {"cell": {"a": 4.641, "b": 7.09, "c": 10.23, "beta": 88.78}, "sites": [["C", "4e", 0.1633, -0.0204, 0.1485], ["C", "4e", 0.1998, 0.6679, 0.0447], ["H", "4e", -0.0298, 0.665, 0.068], ["H", "4e", 0.2272, 0.8324, 0.4382], ["H", "4e", 0.2113, 0.2603, 0.7319], ["H", "4e", 0.2972, 0.5407, 0.0847], ["H", "4e", 0.4694, 0.6264, 0.3133], ["H", "4e", 0.5381, 0.6428, 0.59], ["O", "4e", 0.1051, 0.4708, 0.3381], ["N", "4e", 0.3235, 0.6661, 0.6021], ["N", "4e", 0.3134, 0.1364, 0.1803]], "relaxed_in": "r²SCAN+rVV10", "starting_structure": "a measured one from the Crystallography Open Database"}, "ground_state": {"method": "r²SCAN+rVV10", "program": "our DFT code", "energy_above_hull_meV_per_atom": 64, "magnetic_order": "none"}, "notes_on_the_results": {"notes": ["The rest of the states lies in shells that aren't named, such as most elements' outer s, or in no orbital, as between the atoms. At the lowest empty state it is so large that the named shells are a poor description.", "The remaining notes are on the crystal's structure and ground state.", "The crystal's relaxation moved far from the starting structure.", "Its volume ends 14% smaller and its cell's c ends 21% shorter than in the measured structure from which it began. The calculation leaves out thermal and zero-point expansion."]}, "run_times": {"this_property": ["Our DFT code, r²SCAN+rVV10 single point with density of states (44 atoms, 72 k-points, 576-point k-mesh for the density of states): 65 s on 16 vCPUs (Intel Xeon)."]}}